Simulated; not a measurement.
{"formula": "Cu2Al2TeSe3", "space_group": "C2", "property": "point defect", "of": {"defect": "Se vacancy", "site": ["Se", "4c", 0.25, 0.2647, 0.746]}, "method": {"name": "r²SCAN supercell at one k-point, searched from several starting structures in PBEsol, corrected for its size, and set against HSE06's band edges", "program": "VASP 6.6.1, with our DFT code for the band edges and the permittivity, and pydefect 0.10.1 for the correction", "known_error": "Seven anion vacancies' levels were 0.6 eV from measured ones on average; formation energies were 0.5 eV off for Schottky and Frenkel pairs, nearly all in halides, and a like calculation of neutral oxygen vacancies was 0.8 eV off."}, "notes": ["The remaining notes are on the crystal's structure and ground state.", "r²SCAN puts Cu's and Ag's filled d levels too high, so such a compound's gap is typically 0.6 to 1.1 eV too narrow, and can close."], "caution": "Some of these results are doubtful; see the notes after them.", "values": {"host_band_gap_eV": 2.09, "stable_charges": [2, 0, -1, -2], "further_charges_may_be_stable": true, "transition_levels": [{"charges": "+2/0", "above_valence_band_eV": 0.47, "below_conduction_band_eV": 1.62}, {"charges": "0/-1", "above_valence_band_eV": 1.43, "below_conduction_band_eV": 0.66}, {"charges": "-1/-2", "above_valence_band_eV": 2.0, "below_conduction_band_eV": 0.09}], "formation_energy_with_fermi_level_at_valence_band_top_eV": {"+2": 1.4, "+1": 2.73, "0": 2.34, "-1": 3.77, "-2": 5.77, "-3": 8.85}, "formation_energy_with_fermi_level_in_mid_gap_eV": 2.34, "growth_for_these_energies": {"favours_the_defect": "most", "chemical_potentials_from_elements_at_0_K_eV": {"Se": -0.98}, "in_equilibrium_with": ["the phases into which the crystal would decompose, in its place", "elemental Cu", "solid CuAlSe₂ from the Materials Project", "solid CuAlTe₂ from the Materials Project", "solid Al₂TeSe₂ (structure by analogy)"]}, "opposite_growth": {"chemical_potentials_from_elements_at_0_K_eV": {"Se": -0.7}, "in_equilibrium_with": ["the phases into which the crystal would decompose, in its place", "solid CuAlSe₂ from the Materials Project", "solid CuAlTe₂ from the Materials Project", "solid Al₂TeSe₂ (structure by analogy)", "solid CuTe from our own calculations"], "adds_to_formation_energy_eV": 0.27}, "unpaired_electrons": {"+2": 0, "0": 0, "-1": 1, "-2": 0}, "capture_of_a_carrier": {"charge_before": -1, "captures": "hole", "zero_phonon_line_eV": 1.43, "relaxation_energy_eV": 0.19, "mean_phonon_energy_meV": 25, "huang_rhys_factor": 7.5, "classical_barrier_to_nonradiative_capture_eV": 2.07, "emission_peak_if_radiative_eV": 1.24, "emission_width_at_300_K_eV": 0.24}}, "structure": {"cell": {"a": 12.59, "b": 5.707, "c": 5.71, "beta": 116.33}, "sites": [["Cu", "4c", 0.1308, 0, 0.8678], ["Al", "4c", 0.1294, 0.5241, 0.3908], ["Te", "2a", 0, 0.2559, 0], ["Se", "2b", 0, 0.7636, 0.5], ["Se", "4c", 0.25, 0.2647, 0.746]], "relaxed_in": "r²SCAN", "starting_structure": "a calculated one from the Open Quantum Materials Database"}, "ground_state": {"method": "r²SCAN", "program": "our DFT code", "energy_above_hull_meV_per_atom": 16, "magnetic_order": "none"}, "notes_on_the_results": {"notes": ["Charges from +2 to −4 were calculated, in a supercell of 48 atoms whose images lie 10.7 Å apart. There, at one mean-value k-point, away from Γ, VASP relaxed 21 defect structures with PBEsol, and then, with r²SCAN, the best at each charge that the defect held. A relaxation stops, often at its first step in the second functional, once it is predicted to gain under 4 meV more in the first or 8 meV in the second, and that gain is counted. One that runs out of steps may have up to 50 meV left. The size correction (after Kumagai and Oba) uses a static permittivity of 9.1 to 9.6 by axis. Of two sites it is on the one that is lowest at a charge of +2, by 0.25 eV in PBEsol. Its other charges were started only there, and on another site its levels may differ.", "Aligned by the mean electrostatic potential, HSE06's valence-band top lies 0.64 eV below r²SCAN's, and its conduction-band bottom 0.06 eV above r²SCAN's, whose gap is 1.38 eV with the supercell's settings. These values leave out spin–orbit coupling, which narrows the ground state's gap by 0.04 eV. Unless it is said below, a deep level stays put while those edges move, so its depth changes by that edge's shift.", "The level (+2/0) takes more than one electron at once (negative U), and there the charge +1 lies 0.86 eV higher.", "At a charge of +2, one Al atom nearby moves 1.5 Å away from the site, and then has 2 Se at 2.37 to 2.41 Å, 1 Te at 2.60 Å and 1 Cu at 2.64 Å, while one other Al atom moves 1.5 Å away from the site. At a charge of 0, one Cu atom nearby moves 1.2 Å towards the site, and then has 1 Cu at 2.43 Å, 1 Te at 2.69 Å, 2 Al at 2.70 to 2.73 Å and 1 Se at 2.88 Å, while one other Cu atom moves 1.1 Å towards the site. At a charge of −1, with one unpaired electron and 68% of the atoms' spin on two Cu, two Al, one Te and one Se, one Cu atom nearby moves 1.5 Å towards the site, and then has 1 Cu at 2.36 Å, 2 Al at 2.49 to 2.60 Å and 1 Te at 2.67 Å, while one other Cu atom moves 1.3 Å towards the site. At a charge of −2, one Cu atom nearby moves 1.5 Å towards the site, and then has 1 Cu at 2.32 Å, 2 Al at 2.40 to 2.55 Å and 1 Te at 2.65 Å, while one other Cu atom moves 1.3 Å towards the site.", "These energies put the crystal 16 meV per atom above its competing phases of other formulas, which is within the functional's error, so it is taken as level with them, which narrows the chemical potentials' range or fixes them.", "At a charge of −1 the defect can capture a hole from the valence-band top, which frees 1.43 eV. The atoms then move, by 4.2 amu^½ Å in mass-weighted distance, and give 0.19 eV to phonons, so the emission peaks at 1.24 eV. Of that relaxation, 0.04 eV is the correction for the cell's size, mostly for the ions' polarisation beyond it. The motion and its forces are only those within the cell. By the forces that set off that motion, the phonons' mean energy is 25 meV, and so the Huang–Rhys factor is 7.5. That makes the band 0.16 eV wide at half its height in the cold, and 0.24 eV at 300 K. The two states' parabolas cross 2.1 eV up, which is the classical barrier to capture without light. Any error in HSE06's gap passes into these energies. Stiff modes rule the phonons' mean energy, so the Huang–Rhys factor is a lower bound. In our tests in GaN, this method's emission peaks were 0.15 to 0.9 eV too low.", "That near the conduction-band bottom, and at so high a charge, (−1/−2) may not lie in the gap at all, given the error of the correction for the cell's size.", "A separate search, for the crystal's doping limits, found this defect lower, with a formation energy at the valence-band top of 5.57 eV at a charge of −2, though perhaps on another site. So a stable charge or a level may be missing or wrong here.", "With the Fermi level at the valence-band top, the formation energy is 12.14 eV at a charge of −4. By these runs that charge is never stable, and in a larger cell the defect may not keep it.", "At a charge of −3, where it isn't stable, the last carriers may be the band's own, which only so small a cell holds near the defect. The size correction reaches 2.0 eV, so the energy at a charge of −3 is less sure. The level (+2/0) lies inside r²SCAN's own valence band, and would leave the gap if it moved with that edge to HSE06's. Only the nearest neighbours are listed, so longer bonds may be left out."]}, "run_times": {"this_property": ["Our DFT code, r²SCAN single point (8 atoms, 48 k-points): 7 s on 4 vCPUs (Intel Xeon 6975P-C).", "Our DFT code, HSE06 single point with band energies (8 atoms, 75 k-points, bands at 2 k-points): 97 s on 16 vCPUs (AMD EPYC).", "Our DFT code, r²SCAN single point with band energies (8 atoms, 5×5×5 k-mesh, bands at 4 k-points): 20 s on 4 vCPUs (AMD EPYC).", "Our DFT code, r²SCAN DFPT Γ-point phonons, permittivity and Born charges with their ground state (8 atoms, 128 k-points, further k-points of its own for the field's response): 79 s on 16 vCPUs (AMD EPYC).", "pydefect, finite-size charge corrections, 26 runs: 1 to 3 s each on 4 vCPUs, summing to 53 s.", "Its runs, timed or not, include those on the perfect crystal, and any on an element, but not those behind its hull of competing phases."]}}